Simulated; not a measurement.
{"formula": "GdScO3", "space_group": "Pnma", "property": "altermagnetism and spin splitting", "method": {"name": "r²SCAN", "program": "dft", "known_error": "Its classing of a given order agreed with a second analysis for all 137 antiferromagnets in our tests, so it is as sure as the calculated order and structure."}, "notes": ["The remaining notes are on the crystal's structure and ground state.", "The gap in r²SCAN is typically 20 to 30% too narrow, by our tests.", "r²SCAN can choose the wrong magnetic order, or give one to a crystal that really has none."], "caution": "The crystal's structure or ground state is in some doubt; see the notes after the results.", "values": {"is_altermagnet": false, "largest_spin_moment_within_a_sphere_μB": 6.85, "best_other_order_less_best_altermagnet_meV_per_magnetic_atom": -0.5}, "structure": {"cell": {"a": 5.749, "b": 7.945, "c": 5.479}, "sites": [["Gd", "4c", 0.0605, 0.25, 0.4819], ["Sc", "4a", 0, 0, 0], ["O", "4c", 0.4497, 0.25, 0.6222], ["O", "8d", 0.1955, 0.5639, 0.6931]], "relaxed_in": "r²SCAN", "starting_structure": "a measured one from the Crystallography Open Database"}, "ground_state": {"method": "r²SCAN", "program": "dft", "energy_above_hull_meV_per_atom": 0, "magnetic_order": "antiferromagnetic"}, "notes_on_the_results": {"notes": ["In the calculated order, spins are opposed in all of the Gd–Gd pairs at 3.84 Å and in all at 4.04 Å. The real crystal's pattern can be another.", "It isn't an altermagnet, since an inversion takes one spin's atoms to the other's, which makes the two spins' bands the same at every k-point. Of the orders that were searched, the best altermagnet lies 0.5 meV per Gd higher. That compares the best order of each sort on the structure and k-points of the search's rougher runs, and so leaves out what each gains by relaxing.", "The remaining notes are on the crystal's structure and ground state.", "Learned potentials relaxed some other structures of this formula and put them higher, and DFT didn't calculate them, so one may still be lower."]}}